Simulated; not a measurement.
{"formula": "Zn3InAlO6", "space_group": "R3m", "property": "quasiparticle band gap", "method": {"name": "G₀W₀ from r²SCAN with the DFT code's correction for the incomplete basis and the self-energy's off-diagonal terms, without phonons or spin–orbit coupling, but for the values that name the coupling", "program": "The DFT code, with the basis correction and the off-diagonal terms from", "known_error": "In our tests on 8 compounds of Zn, G₀W₀ from r²SCAN with the basis correction and the self-energy's diagonal alone missed 4 measured band gaps by 0.3 eV on average (by 11% in the median) and by 0.6 at worst, and was too wide in 3 and too narrow in 1. It lay from 0.13 eV below to 1.20 eV above the 4 measured optical gaps, which excitons can lower, and differed from them by 18% in the median. Spin–orbit coupling was included in those tests. This record also has the off-diagonal terms, which usually narrow the gaps of Zn's oxides. With them and with spin–orbit coupling, in 3 compounds of Zn, G₀W₀ from r²SCAN missed 3 measured band gaps by 0.2 eV on average (by 9% in the median) and by 0.3 at worst, and was too wide in 2 and too narrow in 1."}, "notes": ["For the gap with spin–orbit coupling, each band edge is moved as the coupling moves it in r²SCAN.", "Excitons absorb light below this gap: by some tens of meV in a covalent semiconductor, by up to several tenths of an eV in an oxide, and by 1 to 4 eV where molecular ions or separate groups, such as NO₂⁻ or VO₄³⁻, hold them."], "values": {"band_gap_eV": 3.83, "gap_type": "direct", "valence_top_at": "Γ", "conduction_bottom_at": "Γ", "least_direct_gap_eV": 3.83, "numerical_error_eV": 0.25, "quasiparticle_weight_at_valence_top": 0.77, "quasiparticle_weight_at_conduction_bottom": 0.84, "gap_between_the_same_states_in_r²SCAN_eV": 1.87, "gap_between_the_same_states_with_bare_exchange_eV": 11.8, "band_gap_with_spin_orbit_eV": 3.82, "least_direct_gap_with_spin_orbit_eV": 3.82}, "structure": {"cell": {"a": 3.249, "c": 41.285}, "sites": [["Zn", "3a", 0, 0, 0], ["Zn", "3a", 0, 0, 0.1222], ["Zn", "3a", 0, 0, 0.5184], ["In", "3a", 0, 0, 0.2592], ["Al", "3a", 0, 0, 0.3944], ["O", "3a", 0, 0, 0.0612], ["O", "3a", 0, 0, 0.1699], ["O", "3a", 0, 0, 0.349], ["O", "3a", 0, 0, 0.44], ["O", "3a", 0, 0, 0.5659], ["O", "3a", 0, 0, 0.9527]], "relaxed_in": "r²SCAN", "starting_structure": "a calculated one, made by putting other elements into a structure from the Materials Project or the Crystallography Open Database and relaxing it with the learned potential PET-OMat"}, "ground_state": {"method": "r²SCAN", "program": "dft", "energy_above_hull_meV_per_atom": 33, "band_gap_eV": 1.87, "magnetic_order": "none"}, "notes_on_the_results": {"notes": ["On 128 k-points, with the screening and the empty bands cut off at 100 eV, G₀W₀'s gap is an unconverged 3.38 eV between the two states that form the edges with the basis correction, but before the bands mix. Extrapolating the mesh, from 49 and 128 points, changes that by 0.00 eV. The DFT code's own correction for the incomplete basis, taken from two further runs on that finer mesh, one without it and one with it and with the program's own choice of bands and screening cutoff, changes it by +0.58 eV. The self-energy's off-diagonal terms, which let the bands mix, are from one more run on that mesh, and change the gap by −0.13 eV. The numerical error is about ±0.25 eV, mostly from the basis. The basis's share of that error isn't measured for this crystal, but is taken as 40% of the correction, and at least 0.25 eV. That of the mixing isn't estimated, and is left out.", "G₀W₀ more than doubles r²SCAN's gap, so it depends more than usual on that start. In our tests on 14 such crystals (with an extrapolated basis), a start from HSE06 gave 0.1 to 1.3 eV more, with a median of 0.45.", "Where r²SCAN mixes Zn's filled 3d levels into the valence top, the off-diagonal terms can undo part of that and raise the top, though no second code has checked by how much.", "The weights Z, the gaps between the same states and any remark on the bands' order are for the states before they mix.", "The compact d levels of Zn converge very slowly with the basis in GW, so where they form a band edge, the gap rests on the DFT code's correction for that basis, and may be off by a few tenths of an eV. Its accuracy isn't established for Zn, where the error may be larger.", "Spin–orbit coupling changes r²SCAN's gap by under 0.02 eV.", "The quasiparticle equation is linearised, but for the off-diagonal terms' effect, which is the difference between its roots with and without them. The weights Z are from the runs without the basis correction.", "The DFT code gives the quasiparticle levels and their correction for the basis, and our own scripts extrapolate them in k-points and interpolate them onto a denser mesh of k-points."]}, "run_times": {"this_property": ["G₀W₀@r²SCAN quasiparticle energies with their ground state, 2 runs (11 atoms, 330 bands, 100 eV screening cutoff): 14 s (25 k-points) and 27 s (49 k-points) on 4 vCPUs (AMD EPYC).", "G₀W₀@r²SCAN quasiparticle energies with their ground state (11 atoms, 128 k-points, 330 bands, 100 eV screening cutoff): 31 s on 16 vCPUs (AMD EPYC).", "r²SCAN single point with band energies, 2 runs (11 atoms, 100 k-points): 7 s (bands at 13 k-points) and 8 s (bands at 14 k-points) on 4 vCPUs (AMD EPYC).", "G₀W₀@r²SCAN quasiparticle energies without the basis correction, with their ground state (11 atoms, 128 k-points, 330 bands, 100 eV screening cutoff): 2.1 min on 4 vCPUs (Intel Xeon).", "G₀W₀@r²SCAN quasiparticle energies with the basis correction, with their ground state (11 atoms, 128 k-points, 223 bands, 100 eV screening cutoff): 2.5 min on 4 vCPUs (Intel Xeon).", "G₀W₀@r²SCAN quasiparticle energies with the basis correction and off-diagonal terms, with their ground state (11 atoms, 128 k-points, 223 bands, 100 eV screening cutoff): 3.2 min on 4 vCPUs (Intel Xeon).", "r²SCAN+SOC single point with band energies (11 atoms, 100 k-points, with a search for the band edges over many further k-points): 13 s on 16 vCPUs (AMD EPYC).", "Together these used 47 vCPU-minutes."]}}